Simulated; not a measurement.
{"material": "amorphous InGaZnO₄", "defect": "interstitial O", "method": "These results are calculated by density functional theory, in the hybrid HSE06 unless a key names another functional. The film is modelled by 6 periodic cells, with no surface, which were chosen from 8 for a low energy and a wide gap. First the learned potential PET-MAD-S 1.6 quenched them from the melt at about 60 K/ps, with springs to keep hot anions from pairing. r²SCAN then aged each by keeping whichever of over 100 local disturbances lowered it, and r²SCAN+rVV10 relaxed it to zero stress. Plain r²SCAN then relaxed its atoms once more. Each site is a random hollow of a cell. The film only relaxes about the defect, and isn't melted or annealed with it. The search can move the defect by a bond or more, and to another place at each charge. Our plane-wave PAW DFT code relaxed each charge at fixed volume and spin, first in r²SCAN (500 eV) from distorted starts and from the neighbouring charges' structures, and then in HSE06 (450 eV) from the best of those, at the k-point (¼, ¼, ¼), with Γ too for the band edges. Spin–orbit coupling and zero-point motion are left out. Charged cells have Kumagai and Oba's correction, and vertical levels that of Gake et al., both in our own code, with the film's dielectric constants from perturbation theory in r²SCAN, at Γ in one to three of its cells.", "known_error": "In our tests, mostly on vacancies, H and main-group guests in oxides and nitrides, a site's thermodynamic level in HSE06 moved by 0.05 eV in VASP at the same structures (root mean square), by 0.2 in a cell four times as large, and by 0.2 with 60% more starts, which moved a mean of six sites by 0.1. Most hardly moved, and a few by 1 eV or more. Those starts moved HSE06's vertical levels by 0.4 eV, and formation energies in both HSE06 and r²SCAN by 0.2, apart from two sites in Si₃N₄. Where we compared them, HSE06's gaps of such cells lay from about 1.5 eV under measured ones (SiO₂ and AlN) to about 1 over (Nb₂O₅), so whether a level near an edge is in a real film's gap isn't settled.", "check_against_measurements": "In HSE06, eleven vertical levels in amorphous oxides were 0.9 eV from measured absorption, photoemission and detrapping energies (root mean square), which misses our bar of 0.6, though an absorption also has the attraction that these leave out. The error in a change was 1.2 eV, against 2.1 for predicting none. HSE06's thermodynamic levels in two silicate glasses failed against redox potentials in melts: under 80% of pairs were in order, and changes were worse than predicting none. A melt compensates each charge and these cells don't, and the errors follow the defect's charge, by about 1 eV for each unit.", "definitions": "A level is the Fermi level at which two relaxed charges are equal in energy, whatever barrier lies between them. A vertical level keeps the atoms of its first charge, and has no attraction between electron and hole. Each method's edges are its own highest filled and lowest empty levels of the same cell with nothing added. They can be tail states, and they and the film's own traps can lie on the miscoordinated atoms that a fast quench leaves. U is the level at which a charge gains an electron less that at which it loses one. It is given only at sites where every carrier is on or beside the defect, so its mean needn't be the difference of the mean levels. A carrier counts as spread if under about half of it lies in a sphere of 15 atoms' volume. So small a cell can't hold a shallow, hydrogen-like state. A state with no unpaired electron is spin-restricted. Each method has its own state of each charge, which is the lowest that it found, except that one with a spread carrier has to be 0.7 eV lower to count, and one with a carrier trapped elsewhere 0.5 eV. Charges that weren't tried can be lower, as the film itself can trap further carriers. A bond is any contact within 0.45 Å of the covalent radii's sum that no third atom bridges at over 80°. Formation energies have the Fermi level at the method's own valence edge, and exchange atoms with O₂ molecules. They leave out what the glass itself gained, where undoing the defect shows a gain. An atom's spin or share is that in its Voronoi cell.", "charges_tried": ["+1", "0", "−1", "−2"], "site": "2 of 6", "place_angstrom": [5.87, 0.41, 4.77], "the_host_cells_atoms_by_number_of_bonds_in_r2scan": {"Ga": {"4": 6, "5": 8, "6": 1}, "In": {"5": 10, "6": 5}, "O": {"3": 24, "4": 36}, "Zn": {"4": 9, "5": 6}}, "structure_before_relaxing_made_from_the_r2scan_host": {"lattice_angstrom": [[10.762, 0.066, 0.097], [0.063, 10.805, 0.177], [0.095, 0.18, 10.939]], "positions_angstrom": {"Ga1": [2.59, 1.94, 9.95], "Ga2": [9.46, 5.18, 1.3], "Ga3": [8.39, 5.13, 3.94], "Ga4": [1.26, 4.55, 8.1], "Ga5": [6.29, 9.72, 11.12], "Ga6": [4.01, 0.73, 1.12], "Ga7": [6.74, 2.55, 2.58], "Ga8": [10.68, 6.8, 5.81], "Ga9": [8.2, 8.57, 4.91], "Ga10": [0.87, 7.82, 10.65], "Ga11": [3.27, 10.95, 4.59], "Ga12": [10.82, 9.31, 8.26], "Ga13": [5.03, 8.96, 6.16], "Ga14": [10.84, 10.17, 5.41], "Ga15": [7.65, 3.0, 7.92], "In16": [9.28, 6.02, 9.02], "In17": [0.11, 2.49, 3.29], "In18": [4.53, 4.32, 8.61], "In19": [1.58, 4.73, 0.12], "In20": [3.79, 6.86, 1.08], "In21": [5.02, 1.25, 7.4], "In22": [2.47, 7.81, 7.76], "In23": [6.45, 4.66, 0.59], "In24": [7.12, 6.26, 6.6], "In25": [5.58, 7.35, 9.18], "In26": [9.94, 1.98, 0.24], "In27": [10.5, 1.49, 8.12], "In28": [7.66, 9.73, 8.04], "In29": [9.11, 10.71, 2.88], "In30": [1.54, -0.77, 1.87], "O31": [0.79, 1.58, 9.8], "O32": [6.65, 2.2, 6.33], "O33": [8.01, 4.81, 7.81], "O34": [10.56, 5.55, 7.14], "O35": [3.7, 5.92, 4.23], "O36": [1.93, 3.27, 3.97], "O37": [2.5, 5.78, 7.56], "O38": [8.74, 2.41, 9.47], "O39": [5.19, 3.3, 3.35], "O40": [0.21, 6.23, 1.0], "O41": [3.24, 0.99, 2.78], "O42": [0.17, 4.73, 9.59], "O43": [0.91, 6.65, 4.17], "O44": [9.47, 10.35, 9.03], "O45": [1.7, 10.01, 4.28], "O46": [2.45, 6.85, 10.43], "O47": [6.78, 5.02, 4.88], "O48": [5.78, 6.3, 1.88], "O49": [5.98, 2.78, 8.81], "O50": [10.55, 3.63, 1.44], "O51": [3.52, 1.16, 5.84], "O52": [9.92, 0.97, 4.46], "O53": [4.34, 8.73, 8.19], "O54": [4.11, 3.74, 6.53], "O55": [4.89, 8.53, 10.82], "O56": [5.25, 6.01, 7.52], "O57": [10.02, 9.07, 4.0], "O58": [6.51, 7.97, 5.59], "O59": [0.98, 3.03, 7.03], "O60": [4.65, 9.75, 4.46], "O61": [8.87, 6.41, 2.65], "O62": [7.66, 8.47, 0.38], "O63": [3.41, 2.37, 0.53], "O64": [7.3, 1.08, 3.52], "O65": [8.87, 6.82, 5.34], "O66": [8.54, 0.46, 0.73], "O67": [9.07, 2.29, 6.86], "O68": [7.85, 4.05, 2.41], "O69": [2.81, 10.54, 0.41], "O70": [7.53, 7.61, 8.38], "O71": [5.66, 10.69, 1.51], "O72": [9.84, 4.11, 4.41], "O73": [6.04, 10.35, 6.89], "O74": [6.3, 2.59, 0.79], "O75": [10.92, 0.94, 1.97], "O76": [0.5, 8.24, 6.59], "O77": [1.64, 9.1, 9.21], "O78": [10.29, 7.79, 9.43], "O79": [2.63, 3.78, 9.35], "O80": [3.59, 0.92, 8.82], "O81": [8.37, 5.52, 10.86], "O82": [0.57, 10.71, 7.01], "O83": [2.87, 4.91, 1.76], "O84": [3.44, 7.96, 5.93], "O85": [5.09, 5.59, 10.27], "O86": [6.61, 10.75, 9.64], "O87": [8.71, 9.92, 6.14], "O88": [10.83, 8.96, 1.07], "O89": [7.55, 9.1, 3.23], "O90": [2.63, 8.15, 2.28], "Zn91": [9.31, 9.74, 10.92], "Zn92": [3.38, 3.04, 2.48], "Zn93": [2.5, 2.79, 5.85], "Zn94": [7.36, 7.53, 2.01], "Zn95": [2.01, 5.19, 3.55], "Zn96": [7.1, 1.61, 10.35], "Zn97": [2.75, 7.88, 4.16], "Zn98": [6.07, 10.35, 3.41], "Zn99": [5.56, 3.35, 5.28], "Zn100": [5.35, 5.39, 3.52], "Zn101": [10.04, 3.86, 6.28], "Zn102": [10.63, 7.55, 2.73], "Zn103": [8.13, 1.13, 5.47], "Zn104": [3.49, 9.87, 9.66], "Zn105": [3.84, 5.79, 6.11], "O106": [5.87, 0.41, 4.77]}}, "gap_in_hse06_ev": 2.61, "gap_in_r2scan_ev": 1.39, "levels": [{"charges": "+1/0", "above_valence_edge_in_hse06_ev": 0.79, "below_conduction_edge_in_hse06_ev": 1.82, "above_valence_edge_in_r2scan_ev": -0.19}, {"charges": "0/−1", "above_valence_edge_in_hse06_ev": 2.15, "below_conduction_edge_in_hse06_ev": 0.46, "above_valence_edge_in_r2scan_ev": 0.93}, {"charges": "−1/−2", "above_valence_edge_in_hse06_ev": 1.34, "below_conduction_edge_in_hse06_ev": 1.27, "above_valence_edge_in_r2scan_ev": 0.55}, {"charges": "0/−2", "above_valence_edge_in_hse06_ev": 1.75, "below_conduction_edge_in_hse06_ev": 0.87, "above_valence_edge_in_r2scan_ev": 0.74}], "vertical_levels": [{"from_charge": "+1", "to_charge": "0", "above_valence_edge_in_hse06_ev": 3.4, "below_conduction_edge_in_hse06_ev": -0.79, "notes_on_hse06": ["Here it lies within the conduction band."]}, {"from_charge": "−1", "to_charge": "−2", "above_valence_edge_in_hse06_ev": 2.98, "below_conduction_edge_in_hse06_ev": -0.37, "notes_on_hse06": ["Here it lies within the conduction band."]}, {"from_charge": "−2", "to_charge": "−1", "above_valence_edge_in_hse06_ev": 0.31, "below_conduction_edge_in_hse06_ev": 2.31}], "u_by_charge_in_hse06_ev": {"0": 1.36, "−1": -0.81}, "states_in_hse06": [{"charge": "+1", "unpaired_electrons": 1, "carriers": "on or beside the defect", "lowest_of_the_charges_tried_at_fermi_levels": "below 0.79 eV", "formation_energy_in_hse06_ev": 0.34, "formation_energy_in_r2scan_ev": 1.09, "correction_included_in_hse06_ev": 0.2, "bonds_of_the_added_O": "O at 1.31, Zn at 2.02, Zn at 2.08 Å", "O_atoms_that_moved_over_1.2_angstrom_and_may_have_moved_the_defect": 2, "new_bonds_between_anions": ["O32–O106 at 1.31 Å"], "atoms_with_most_spin": [{"atom": "O32", "spin": 0.58, "from_the_added_atom_angstrom": 1.3, "bonds": "O at 1.31, Ga at 2.19 Å"}, {"atom": "O106", "spin": 0.34}], "other_minima": [{"uncorrected_energy_over_this_in_hse06_ev": 0.13, "unpaired_electrons": 1}, {"uncorrected_energy_over_this_in_hse06_ev": 0.35, "unpaired_electrons": 1, "carriers": "some trapped elsewhere in the film"}], "unpaired_electrons_tried_in_either_method": [1, 3], "starts": {"HSE06": 3, "r²SCAN": 24}, "largest_force_ev_per_angstrom": 0.038, "relaxed_positions_of_atoms_that_moved_over_0.15_angstrom": {"Ga15": [7.71, 3.14, 8.19], "In21": [5.04, 1.02, 7.73], "O32": [6.66, 3.42, 6.29], "O33": [8.15, 4.88, 7.83], "O38": [8.7, 2.47, 9.64], "O47": [6.82, 5.35, 4.71], "O49": [5.93, 2.74, 8.61], "O53": [4.44, 8.82, 8.11], "O54": [3.82, 3.77, 6.51], "O58": [6.61, 8.11, 5.77], "O59": [0.75, 3.06, 7.13], "O67": [8.83, 2.22, 6.99], "O72": [9.72, 4.06, 4.5], "O73": [6.18, 10.54, 6.82], "O80": [3.43, 0.84, 8.86], "O85": [5.15, 5.51, 10.15], "Zn93": [2.22, 2.68, 5.99], "Zn96": [7.19, 1.47, 10.53], "Zn99": [4.65, 2.8, 5.06], "Zn101": [9.81, 3.94, 6.41], "Zn104": [3.43, 9.79, 9.77], "O106": [6.5, 2.27, 5.67]}}, {"charge": "0", "unpaired_electrons": 0, "carriers": "on or beside the defect", "lowest_of_the_charges_tried_at_fermi_levels": "above 0.79 eV and below 1.75 eV", "formation_energy_in_hse06_ev": 1.13, "formation_energy_in_r2scan_ev": 0.91, "bonds_of_the_added_O": "Ga at 1.82, Zn at 1.99, Zn at 2.13, In at 2.24 Å", "O_atoms_that_moved_over_1.2_angstrom_and_may_have_moved_the_defect": 2, "new_bonds_between_anions": ["O64–O68 at 1.43 Å"], "other_minima": [{"uncorrected_energy_over_this_in_hse06_ev": 0.05, "unpaired_electrons": 0}, {"uncorrected_energy_over_this_in_hse06_ev": 0.4, "unpaired_electrons": 0}], "unpaired_electrons_tried_in_either_method": [0, 2], "starts": {"HSE06": 3, "r²SCAN": 29}, "largest_force_ev_per_angstrom": 0.006, "relaxed_positions_of_atoms_that_moved_over_0.15_angstrom": {"Ga3": [8.54, 5.34, 4.04], "Ga7": [6.61, 2.24, 2.58], "Ga14": [10.82, 10.31, 5.35], "O41": [3.57, 1.09, 2.89], "O45": [1.67, 10.17, 4.22], "O50": [10.68, 3.67, 1.35], "O60": [4.54, 9.63, 4.49], "O64": [8.41, 2.86, 2.58], "O68": [8.14, 4.24, 2.35], "O72": [9.95, 4.26, 4.45], "Zn98": [5.96, 10.12, 3.38], "O106": [7.11, 0.82, 3.61]}}, {"charge": "−1", "unpaired_electrons": 1, "carriers": "on or beside the defect", "formation_energy_in_hse06_ev": 3.28, "formation_energy_in_r2scan_ev": 1.84, "correction_included_in_hse06_ev": 0.05, "bonds_of_the_added_O": "Ga at 1.87, Zn at 1.97, Zn at 2.09, In at 2.28 Å", "O_atoms_that_moved_over_1.2_angstrom_and_may_have_moved_the_defect": 2, "atoms_with_most_spin": [{"atom": "O64", "spin": 0.62, "from_the_added_atom_angstrom": 2.6, "bonds": "Ga at 1.97, In at 2.21, In at 2.29, In at 2.46 Å"}, {"atom": "O68", "spin": 0.3, "from_the_added_atom_angstrom": 3.5, "bonds": "Ga at 1.95, Ga at 1.96, In at 2.27 Å"}], "other_minima": [{"uncorrected_energy_over_this_in_hse06_ev": 1.25, "unpaired_electrons": 1, "carriers": "some spread over the cell"}], "unpaired_electrons_tried_in_either_method": [1], "starts": {"HSE06": 2, "r²SCAN": 24}, "largest_force_ev_per_angstrom": 0.015, "relaxed_positions_of_atoms_that_moved_over_0.15_angstrom": {"O50": [10.76, 3.74, 1.35], "O64": [8.78, 2.38, 2.18], "O66": [8.56, 0.29, 0.69], "O68": [7.73, 4.25, 2.45], "O106": [7.15, 0.98, 3.64]}}, {"charge": "−2", "unpaired_electrons": 0, "lowest_of_the_charges_tried_at_fermi_levels": "above 1.75 eV", "formation_energy_in_hse06_ev": 4.62, "formation_energy_in_r2scan_ev": 2.39, "correction_included_in_hse06_ev": 0.36, "bonds_of_the_added_O": "Ga at 1.90, Zn at 1.95, Zn at 2.04, In at 2.36 Å", "O_atoms_that_moved_over_1.2_angstrom_and_may_have_moved_the_defect": 2, "unpaired_electrons_tried_in_either_method": [0], "starts": {"HSE06": 2, "r²SCAN": 13}, "largest_force_ev_per_angstrom": 0.018, "relaxed_positions_of_atoms_that_moved_over_0.15_angstrom": {"Ga3": [8.39, 5.28, 3.98], "Ga7": [7.05, 2.57, 2.58], "In17": [-0.03, 2.53, 3.19], "In26": [9.88, 1.89, 0.37], "In29": [9.04, 10.85, 2.87], "O50": [10.72, 3.73, 1.34], "O62": [7.57, 8.32, 0.32], "O64": [8.87, 2.16, 2.25], "O66": [8.57, 0.17, 0.61], "O68": [7.7, 4.39, 2.43], "O75": [11.05, 0.87, 1.98], "Zn91": [9.31, 9.52, 10.86], "O106": [7.1, 1.05, 3.72]}}]}